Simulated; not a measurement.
{"formula": "Rb3HClF", "space_group": "P2_1/m", "property": "band gap", "method": {"name": "HSE06, without phonons or spin–orbit coupling, but for the values that name the coupling", "program": "dft"}, "notes": ["HSE06's band edges were sought on its k-mesh, at points where the ground state's bands lie at or near their edges, and where its own levels pointed to a narrower gap. So a place that symmetry doesn't fix is usually taken from those bands, and is only rough.", "Coordinates of k are in the reciprocal axes of the conventional cell."], "structure": {"cell": {"a": 7.403, "b": 4.272, "c": 10.901, "beta": 102.38}, "sites": [["Rb", "2e", 0.0377, 0.25, 0.1613], ["Rb", "2e", 0.2209, 0.25, 0.5164], ["Rb", "2e", 0.5637, 0.25, 0.1655], ["H", "2e", 0.2368, 0.25, 0.9489], ["Cl", "2e", 0.653, 0.25, 0.6884], ["F", "2e", 0.8709, 0.25, 0.3572]], "relaxed_in": "r²SCAN+rVV10", "starting_structure": "a calculated one from the Alexandria database"}, "values": {"band_gap_eV": 4.53, "gap_type": "indirect", "valence_top_at": "near k = (0, 0.38, 0)", "conduction_bottom_at": "zone-boundary point k = (0, 0, 0.5)", "least_direct_gap_eV": 4.65, "least_direct_gap_at": "zone-boundary point k = (0, 0, 0.5)", "band_gap_with_spin_orbit_eV": 4.53}, "ground_state": {"method": "r²SCAN+rVV10", "program": "dft", "energy_above_hull_meV_per_atom": 28, "band_gap_eV": 3.79, "magnetic_order": "none"}, "notes_on_the_results": {"notes": ["Spin–orbit coupling doesn't change the gap in r²SCAN on this structure, and so is taken not to change HSE06's."], "on_the_method": {"known_error": "In our tests on ten ionic halides to which it gave 4 to 6 eV, HSE06 was 1.1 to 2.6 eV narrower than the measured band gap."}}, "run_times": {"this_property": ["HSE06 single point with band energies (12 atoms, 18 k-points, bands at 7 k-points): 22 s on 16 vCPUs (Intel Xeon).", "r²SCAN single point, 2 runs (12 atoms): 13 s (30 k-points) and 27 s (120 k-points) on 4 vCPUs (Intel Xeon).", "r²SCAN single point with band energies (12 atoms, 30 k-points, bands at 85 k-points): 13 s on 16 vCPUs (Intel Xeon).", "r²SCAN single point with band energies, 2 runs (12 atoms, 30 k-points): 16 s (bands at 22 k-points) and 24 s (bands at 37 k-points) on 4 vCPUs (Intel Xeon).", "r²SCAN+SOC single point with band energies (12 atoms, 30 k-points, with a search for the band edges over many further k-points): 16 s on 16 vCPUs (Intel Xeon).", "Together these used 19 vCPU-minutes.", "Of these, the runs added for a study of the band edges with spin–orbit coupling (methods run: r²SCAN, r²SCAN+SOC) used 13 vCPU-minutes.", "A calculation may also rest on runs that weren't added for it."]}}